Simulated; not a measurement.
{"formula": "Ba5Al5Bi", "space_group": "P-6m2", "property": "plasma frequency and Fermi velocity", "method": {"name": "r²SCAN", "program": "The DFT code and BoltzTraP2 26.3.1", "known_error": "In our tests on 28 metals, its plasma frequencies missed the measured ones by 13% in the median and were mostly too high, most of all in the magnets Fe and FeSn, at 1.7 and 2.6 times the measured."}, "notes": ["BoltzTraP2 interpolated the bands from 364 irreducible k-points. The sums over the Fermi surface are at 300 K, without spin–orbit coupling. The plasma frequency is Drude's, unscreened. All electrons are taken to have one mean free path λ, which isn't calculated. Correlations that make electrons heavier are left out."], "caution": "Some of these results are doubtful; see the notes after them.", "structure": {"cell": {"a": 6.074, "c": 11.286}, "sites": [["Ba", "1a", 0, 0, 0], ["Ba", "2h", "1/3", "2/3", 0.3259], ["Ba", "2i", "2/3", "1/3", 0.2174], ["Al", "2g", 0, 0, 0.3236], ["Al", "3k", 0.8225, 0.1775, 0.5], ["Bi", "1c", "1/3", "2/3", 0]], "relaxed_in": "r²SCAN", "starting_structure": "a calculated one, made by putting other elements into a structure from the Materials Project or the Crystallography Open Database and relaxing it with the learned potential PET-OMat"}, "values": {"plasma_frequency_eV": 0.87, "rms_fermi_velocity_1e5_m_per_s": 2.37, "resistivity_times_mean_free_path_1e-16_ohm_m2": 161, "lowest_plasma_frequency_eV": 0.78, "highest_plasma_frequency_eV": 0.92, "resistivity_times_mean_free_path_along_best_axis_1e-16_ohm_m2": 153, "resistivity_times_mean_free_path_along_worst_axis_1e-16_ohm_m2": 181}, "ground_state": {"method": "r²SCAN", "program": "dft", "energy_above_hull_meV_per_atom": 0, "magnetic_order": "none"}, "notes_on_the_results": {"notes": ["The plasma frequency is 0.92 eV in the ab plane and 0.78 along c, with a root mean square of 0.87. On their own k-mesh, these sums have 0.17 states per eV and atom at the Fermi level.", "The resistivity times λ is 153 × 10⁻¹⁶ Ω m² in the ab plane and 181 along c, with a harmonic mean of 161.", "In this method it has few carriers, whose number rests on a slight overlap of the bands, so these figures are only rough.", "The remaining notes are on the crystal's structure and ground state.", "The ground state's bands, in r²SCAN, touch or overlap only slightly, and that functional can close a real gap."]}, "run_times": {"this_property": ["r²SCAN single point with band energies (11 atoms, 196 k-points, bands at 30 k-points): 23 s on 4 vCPUs (AMD EPYC).", "r²SCAN single point with band energies, 6 runs (11 atoms, 196 k-points): from 11 s (bands at 64 k-points) to 30 s (bands at 320 k-points) on 16 vCPUs (AMD EPYC), summing to 2.3 min.", "BoltzTraP2, band interpolation and Boltzmann transport, 4 runs (11 atoms): from 2 s (5 bands, 30 irreducible k-points) to 3 s (5 bands, 364 irreducible k-points) on 4 vCPUs (Intel Xeon), summing to 10 s.", "Together these used 39 vCPU-minutes."]}}